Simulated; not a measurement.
{"material": "P6₃/mmc Ru(0001) on P6/mmm YGa₂(0001)", "family": "joints between two conductors", "design": {"substrate": "YGa2", "film": "Ru", "fit": 1}, "method": "One abrupt interface between two stoichiometric slabs in vacuum, at 0 K, with the film strained to the substrate. Indices are on the axes of each space group's standard setting. Each crystal was relaxed beforehand in r²SCAN+rVV10 in VASP. The learned potential PET-MAD ranked its faces and endings, and with D3 chose the arrangement, and but for magnetic metals and some other magnets set the film's thinning and inner displacements and each slab's far face, which DFT holds as they are. r²SCAN+rVV10 in our DFT code (PAW, 480 eV, dipole correction) relaxed up to 6 Å on each side of the interface, and the same atoms of each slab alone, for up to three pairs of endings. The values are those of the pair with the highest work of separation less the cost of its two cuts, which is the potential's less what the bare slabs gain in DFT.", "check_against_measurements": {"summary": "The works were compared with published values for 30 pairs. The 6 pairs of solid elements, whose values rest on estimated surface energies, were 0.27 J/m² off (root mean square), but the 24 of a metal on a carbide, nitride or boride, mostly measured as liquid drops and then raised by 28% (the median by which the solid metals' calculated surface energies exceed their liquids' measured surface tensions), were 1.3 J/m² too high on average, and their differences hardly beat predicting none (1.15 against 1.26 J/m²). The work functions of 41 faces, nearly all of elements, were 0.31 eV off, and 0.11 eV too low on average. Works between other compounds, and the distance, are unchecked. About a fifth of the library was added after this comparison: most of its magnets, ordered alloys and semimetals, every crystal of over 24 atoms, and those with Pr, Nd or a noble gas.", "properties": {"work of separation": {"bar": "missed, with an error in a change of 1.18 J/m², against a bar of 0.45 and 1.44 for predicting no change", "least_change_taken_as_resolved": "1.45 J/m²"}, "contact potential": {"bar": "missed, with an error in a change of 0.41 eV, against a bar of 0.30 and 0.82 for predicting no change", "least_change_taken_as_resolved": "0.45 eV"}}}, "warnings": ["Nothing tests how far the two crystals would react in time, or whether this interface could be grown. Other faces, endings or oxygen contents can give very different values."], "substrate": {"formula": "YGa2", "space_group": "P6/mmm", "lattice_lengths_A": [4.164, 4.164, 4.111], "face": "(0001)", "cells_in_the_ending": 1, "outer_planes_before_relaxing": "Ga₂, Y at 2.1 Å", "on_the_relaxed_bare_face": "each element's outermost atom lies at a depth of 0.0 Å for Ga and 1.8 Å for Y", "bare_work_function_eV": 4.37}, "film": {"formula": "Ru", "space_group": "P6_3/mmc", "lattice_lengths_A": [2.699, 2.699, 4.267], "face": "(0001)", "cells_in_the_ending": 1, "outer_planes_before_relaxing": "Ru, Ru at 2.1 Å", "note": "The lattice lengths are the unstrained crystal's, and the bare levels the strained film's.", "bare_work_function_eV": 5.1}, "fit": "7 cells of Ru(0001) on 3 of YGa₂(0001), with [1-540] along [1-100], in 45.0 Å² and 69 atoms; the film is strained by +1.0% and +1.0% in the plane and −0.3% along its normal", "values": {"work_of_separation_J_per_m2": 3.71, "shortest_distance_across_A": 2.46, "contact_potential_eV": 0.73}, "standard_errors": {"work_of_separation_J_per_m2": 0.08, "contact_potential_eV": 0.32, "shortest_distance_across_A": 0.07}, "definitions": {"work_of_separation_J_per_m2": "The energy to part the interface into two relaxed slabs, with the film still strained.", "shortest_distance_across_A": "The shortest distance between an atom of the substrate and one of the film.", "contact_potential_eV": "The film's work function less the substrate's, on the bare faces that join.", "standard_errors": "Rough allowances for tied endings, a field in a slab, charge in r²SCAN's bands or a semimetal's gap on the k-mesh. They aren't statistical, and leave out the method's own error."}, "search": ["the learned potential PET-MAD, with D3's dispersion, relaxed 32 placings of 2 pairs of endings, and has a work of separation of 3.48 J/m² for this one", "YGa₂ ends, before relaxing and in one cell of its face, in Ga₂, Y at 2.1 Å", "Ru ends, before relaxing and in one cell of its face, in Ru, Ru at 2.1 Å"], "other_endings": ["in the same DFT with YGa₂ ending in Y, Ga₂ at 2.1 Å, which ranks 0.15 J/m² behind: contact potential +1.37 eV and work of separation 3.56 J/m², with a bare work function of 3.73 eV for YGa₂ and Ru–Y nearest across (its joined cell's furthest atom, of Ru, moved 0.17 Å)", "another pair of endings ties with the first, in this ranking or in the potential's alone, so its values could have come first"], "bonding": "shortest distance across 2.46 Å (Ru–Ga, the film's atom first); contacts within 1.17 times their covalent radii and 0.7 Å of both atoms' shortest: Ru–Ga 35.5 per nm² at 2.46–3.09 Å", "structure": {"cell_A": [[0.0, 7.212, 0.0], [-6.246, -3.606, 0.0], [0.0, 0.0, 35.84]], "symbols": "Y Ga Ga Y Ga Ga Y Ga Ga Y Ga Ga Y Ga Ga Y Ga Ga Y Ga Ga Y Ga Ga Y Ga Ga Ru Ru Ru Ru Ru Ru Ru Ru Ru Ru Ru Ru Ru Ru Ru Ru Ru Ru Ru Ru Ru Ru Ru Ru Ru Ru Ru Ru Ru Ru Ru Ru Ru Ru Ru Ru Ru Ru Ru Ru Ru Ru", "substrate_atoms": 27, "positions_from_the_learned_potential_A": [[-4.17, -0.0, 6.57], [-4.17, 2.4, 8.48], [-2.08, 1.2, 8.47], [-4.16, -0.0, 10.53], [-4.17, 2.39, 12.39], [-2.08, 1.2, 12.64], [-3.96, -0.14, 14.65], [-4.34, 2.2, 16.66], [-2.08, 1.21, 16.61], [-0.01, -0.0, 6.57], [-0.0, 2.4, 8.48], [-4.17, 4.81, 8.47], [-0.0, 7.21, 10.53], [-0.0, 2.41, 12.39], [-4.16, 4.81, 12.61], [-6.22, -3.37, 14.64], [-0.08, 2.67, 16.66], [-4.15, -2.4, 16.73], [-2.09, 3.6, 6.57], [-2.08, 6.01, 8.48], [-0.0, 4.81, 8.47], [-2.08, 3.6, 10.53], [-2.07, 6.01, 12.39], [-6.24, 1.2, 12.8], [-2.29, 3.51, 14.64], [-1.79, 5.96, 16.67], [-6.24, 1.2, 15.58], [-2.07, 1.21, 29.27], [-3.55, 0.7, 27.22], [-2.07, 1.21, 25.08], [-3.55, 0.71, 22.98], [-2.07, 1.21, 20.79], [-3.57, 0.68, 18.73], [-3.85, -0.85, 29.27], [-5.34, -1.37, 27.22], [-3.85, -0.85, 25.08], [-5.35, -1.35, 22.98], [-3.85, -0.82, 20.89], [-5.3, -1.4, 18.85], [-1.18, 5.85, 29.27], [-2.66, 5.33, 27.22], [-1.18, 5.85, 25.08], [-2.65, 5.33, 22.98], [-1.15, 5.84, 20.82], [-2.72, 5.31, 18.85], [-5.64, -2.91, 29.27], [-0.88, 0.18, 27.22], [-5.64, -2.91, 25.08], [-0.9, 0.18, 22.98], [-5.67, -2.92, 20.89], [-0.86, 0.17, 18.72], [-2.96, 3.78, 29.27], [-4.45, 3.27, 27.22], [-2.96, 3.79, 25.08], [-4.45, 3.26, 22.98], [-2.95, 3.76, 20.89], [-4.44, 3.32, 18.85], [-0.28, 3.27, 29.27], [-1.77, 2.76, 27.22], [-0.28, 3.27, 25.08], [-1.76, 2.74, 22.98], [-0.3, 3.3, 20.82], [-1.78, 2.78, 18.73], [-4.74, 1.72, 29.27], [-6.23, 1.21, 27.22], [-4.75, 1.72, 25.08], [-6.23, 1.21, 22.97], [-4.77, 1.7, 20.82], [-6.24, 1.21, 18.62]], "relaxed_positions_A": [[-4.17, -0.0, 6.57], [-4.17, 2.4, 8.48], [-2.08, 1.2, 8.47], [-4.16, -0.0, 10.53], [-4.17, 2.39, 12.4], [-2.08, 1.2, 12.62], [-3.97, -0.14, 14.63], [-4.36, 2.17, 16.72], [-2.08, 1.2, 16.63], [-0.01, -0.0, 6.57], [-0.0, 2.4, 8.48], [-4.17, 4.81, 8.47], [-0.0, 7.21, 10.53], [-0.0, 2.41, 12.4], [-4.16, 4.81, 12.61], [-6.22, -3.37, 14.63], [-0.1, 2.7, 16.72], [-4.16, -2.4, 16.78], [-2.09, 3.6, 6.57], [-2.08, 6.01, 8.48], [-0.0, 4.81, 8.47], [-2.08, 3.6, 10.53], [-2.07, 6.0, 12.4], [-6.24, 1.2, 12.8], [-2.3, 3.51, 14.63], [-1.78, 5.95, 16.71], [-6.24, 1.2, 15.56], [-2.07, 1.2, 29.31], [-3.56, 0.69, 27.27], [-2.07, 1.2, 25.12], [-3.56, 0.7, 22.99], [-2.07, 1.2, 20.85], [-3.56, 0.69, 18.8], [-3.86, -0.86, 29.31], [-5.34, -1.37, 27.27], [-3.86, -0.86, 25.12], [-5.35, -1.36, 22.98], [-3.85, -0.84, 20.91], [-5.3, -1.39, 18.9], [-1.18, 5.84, 29.31], [-2.67, 5.33, 27.27], [-1.18, 5.84, 25.12], [-2.66, 5.33, 22.99], [-1.15, 5.83, 20.87], [-2.71, 5.3, 18.9], [-5.64, -2.92, 29.31], [-0.88, 0.18, 27.27], [-5.64, -2.92, 25.12], [-0.9, 0.17, 22.99], [-5.66, -2.92, 20.91], [-0.89, 0.18, 18.8], [-2.96, 3.78, 29.31], [-4.45, 3.27, 27.27], [-2.96, 3.78, 25.12], [-4.46, 3.26, 22.99], [-2.96, 3.76, 20.91], [-4.46, 3.31, 18.9], [-0.29, 3.26, 29.31], [-1.77, 2.75, 27.27], [-0.29, 3.27, 25.12], [-1.77, 2.74, 22.99], [-0.3, 3.3, 20.87], [-1.78, 2.75, 18.8], [-4.75, 1.72, 29.31], [-6.24, 1.21, 27.27], [-4.75, 1.72, 25.12], [-6.24, 1.21, 22.98], [-4.77, 1.7, 20.87], [-6.24, 1.2, 18.65]], "largest_force_eV_per_A": 0.021}, "run_times": ["structure search with the learned potential PET-MAD and D3 (69 atoms): 71 s on 16 vCPUs (Intel Xeon).", "r²SCAN+rVV10 relaxation of a slab in our DFT code, 2 runs (42 to 69 atoms): 80 to 345 s each on 16 vCPUs (AMD EPYC, Intel Xeon).", "r²SCAN+rVV10 single point of a slab in our DFT code, 2 runs (42 to 69 atoms): 60 to 200 s each on 16 vCPUs (AMD EPYC).", "r²SCAN+rVV10 relaxation of a slab in our DFT code, 3 runs (27 to 69 atoms): 111 to 713 s each on 16 vCPUs (AMD EPYC, Intel Xeon).", "r²SCAN+rVV10 single point of a slab in our DFT code, 3 runs (27 to 69 atoms): 132 to 741 s each on 16 vCPUs (AMD EPYC, Intel Xeon)."]}